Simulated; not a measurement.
{"formula": "WCr2Al", "space_group": "Imm2", "property": "magnetocrystalline anisotropy and orbital moments", "method": {"name": "r²SCAN with spin–orbit coupling, in the projected form, by second variation, summed by tetrahedra", "program": "dft", "known_error": "On 20 ferromagnetic metals in our tests, given their measured structures and orders, it had the measured easy direction for 16 and the anisotropy constant within a factor of two for 10, but another order can reverse its sign. r²SCAN has no unique form for spins that can tilt. On 60 random magnets with small cells, in the DFT code but with smearing, older PAW data and coarser k-meshes, the spin–orbit part in its multicollinear form, which we trust less, differed from the projected form's by a median of 21%, and had the other sign for 6. In the projected form, second variation came within 10% of self-consistent runs for 56 of the 58 of those that had both."}, "notes": ["With so heavy an element, second variation can be a third off a self-consistent result.", "The anisotropy is for 0 K, and includes the dipolar energy. We haven't tested the orbital moments against measurements.", "The remaining notes are on the crystal's structure and ground state.", "r²SCAN puts the magnetic metals Cr, Fe and Co too low in energy beside many of their compounds, so one that has been made can seem unstable, most of all where that element is among its competing phases.", "The magnetic orders were compared without spin–orbit coupling, which is strong on W, and can change which is lowest.", "r²SCAN can give a metal moments that are too large, or that the real one lacks, and can choose the wrong order."], "values": {"anisotropy_constant_MJ_per_m3": 5.96, "anisotropy_energy_meV_per_magnetic_atom": 1.0, "easy_axis": "a", "direction_is_clear_of_the_k_point_error": true, "orbital_moments_μB": {"spins along a": {"W": -0.007, "Cr1": -0.014, "Cr2": 0.001}, "spins along b": {"W": -0.004, "Cr1": -0.001, "Cr2": 0.002}}}, "structure": {"cell": {"a": 3.085, "b": 4.219, "c": 8.476}, "sites": [["W", "2a", 0, 0, 0], ["Cr", "2a", 0, 0, 0.4823], ["Cr", "2b", 0, 0.5, 0.7399], ["Al", "2b", 0, 0.5, 0.2364]], "relaxed_in": "r²SCAN", "starting_structure": "a calculated one from the Alexandria database"}, "ground_state": {"method": "r²SCAN", "program": "dft", "energy_above_hull_meV_per_atom": 110, "magnetic_order": "antiferromagnetic"}, "notes_on_the_results": {"notes": ["In the calculated order, spins are opposed in all of the Cr1–Cr2 pairs at 2.57 Å and in none at 3.04 Å. An element's sites are numbered as they come in the structure. The real crystal's pattern can be another.", "Spin–orbit coupling is added to the collinear state by second variation. In r²SCAN the spin moments within atomic spheres are W ±0.74, Cr1 ±1.80, Cr2 ±2.09 μB. The magnetic atoms are taken to be those of Cr1 and Cr2.", "The easiest direction is a. Spins along b cost 1.03 meV per magnetic atom more, and along c, the hardest, 1.03. The barrier between the first two is K = 5.96 MJ/m³, to within about 0.09 from the k-points and how they are summed.", "In meV per magnetic atom, the energy along b less that along a is made of +1.05 from spin–orbit coupling in second variation with smearing, −0.02 from removing the smearing and −0.01 from the dipolar fields between the atoms (without a sample's shape). Half the change in each element's spin–orbit energy is W +0.94, Cr +0.06, Al +0.00. That splits what two elements cause together equally between them, and would add up to the first part if second order were exact.", "Orbital moments are means over a site's atoms, projected on orthogonalised (Löwdin) atomic orbitals, in second variation, and positive where parallel to the atom's spin.", "The dipolar part is summed over the spin density of the run without spin–orbit coupling. It leaves out each atom's field on itself, taking an atom to be all the points that lie nearest to it.", "In its projected form, r²SCAN sees the spin density only along the direction that is being tested, so a tilt of the spins away from that direction has no exchange field.", "The finest k-mesh has 3,920 points. The directions' energies are summed on it by tetrahedra, which have no smearing but converge more slowly with the k-mesh. The density, the spin and orbital moments and the elements' shares have a Gaussian smearing of 0.1 eV. The PAW data and the cutoff, of 528 eV, are the defaults of the DFT code.", "The remaining notes are on the crystal's structure and ground state.", "Another structure of this formula, one built by analogy with a form of Mn₂WAl, in space group Fm-3m, lies 48 meV per atom below the crystal."]}, "run_times": {"this_property": ["r²SCAN single point (8 atoms, 490 k-points, spin-polarised): 37 s on 4 vCPUs (Intel Xeon).", "NumPy and SciPy, dipolar sum over the spin density: 4 s on 4 vCPUs (Intel Xeon).", "r²SCAN single point with force-theorem magnetic anisotropy, continued from the converged state (8 atoms, 490 k-points, 3,920-point k-mesh for the non-self-consistent bands, spin-polarised): 12 min on 4 vCPUs (Intel Xeon).", "Together these used 52 vCPU-minutes."]}}